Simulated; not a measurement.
{"formula": "NaTe3", "space_group": "P-3c1", "property": "relaxed structure and formation energy", "method": {"name": "r²SCAN+rVV10", "program": "dft"}, "notes": ["A learned potential took the relaxation's first steps, and DFT finished it. No distortion of lower symmetry was looked for, except any that an order of spins or orbitals brings, so the crystal may be unstable against one.", "The values with spin–orbit coupling rest on a further run, with no atom moved. All the others leave it out.", "The hull is built from a list of measured and predicted phases of these elements, in the same method. Most of those were relaxed by a learned potential and then loosely by DFT, which in a few left the potential's cell as it was.", "A label such as Na1 counts that element's sites, in the structure's order.", "The formation energy is relative to bcc Na and trigonal Te.", "Without spin–orbit coupling, a narrow gap in r²SCAN+rVV10 of a compound of Sb, Te, Hg or Tl can be too wide as well as too narrow."], "caution": "Some of these results are doubtful; see the notes after them.", "values": {"formation_energy_eV_per_atom": -0.466, "energy_above_hull_meV_per_atom": 6, "cohesive_energy_eV_per_atom": 2.63, "band_gap_eV": 0.64, "gap_is_direct": false, "least_direct_gap_eV": 0.71, "density_g_per_cm3": 5.27, "volume_Å3_per_atom": 31.99, "magnetic_order": "none", "formation_energy_with_spin_orbit_eV_per_atom": -0.462, "band_gap_with_spin_orbit_eV": 0.62, "least_direct_gap_with_spin_orbit_eV": 0.67, "dimensions_of_bonding": 3, "is_polar": false, "nearest_neighbours_Å": {"Te–Te": 2.82, "Na–Te": 3.15}, "neighbours": {"Na1": "6 Te (3 at 3.15 and 3 at 3.21 Å) [NaTe₆ octahedron, angles 85 to 94°]", "Na2": "6 Te (3 at 3.17 and 3 at 3.20 Å) [NaTe₆ octahedron]", "Na3": "6 Te (3 at 3.17 and 3 at 3.19 Å) [NaTe₆ octahedron, angles 85 to 98°]", "Te1": "3 Te (1 at 2.87, 1 at 2.97 and 1 at 3.31 Å) and 2 Na at 3.17 and 3.20 Å", "Te2": "2 Te at 2.82 and 2.87 Å (99° apart) and 2 Na at 3.19 and 3.21 Å", "Te3": "4 Te (1 at 2.97, 2 at 3.13 and 1 at 3.31 Å) and 2 Na at 3.15 and 3.17 Å"}, "lowest_mixture_of_other_formulas": [{"formula": "NaTe", "space_group": "Pbcn", "share_of_atoms": 0.5, "formation_energy_eV_per_atom": -0.849, "structure_is_from": "the Materials Project"}, {"formula": "Te", "share_of_atoms": 0.5}], "energy_above_that_mixture_meV_per_atom": -41}, "measured": ["Measured: formation enthalpy -210.6 kJ/mol.", "Measured: formation enthalpy -50.3 kcal/mol (298 K)."], "structure": {"cell": {"a": 8.992, "c": 21.925}, "sites": [["Na", "4c", 0, 0, 0.1237], ["Na", "4d", "1/3", "2/3", 0.0408], ["Na", "4d", "1/3", "2/3", 0.2922], ["Te", "12g", 0.0071, 0.4819, 0.3779], ["Te", "12g", 0.1345, 0.3364, 0.2069], ["Te", "12g", 0.16, 0.3299, 0.4593]], "relaxed_in": "r²SCAN+rVV10", "before_relaxation": {"source": "a calculated one from the Materials Project", "space_group": "P-3c1", "cell": {"a": 9.09, "c": 22.124}, "sites": [["Na", "4c", 0, 0, 0.1237], ["Na", "4d", "1/3", "2/3", 0.0408], ["Na", "4d", "1/3", "2/3", 0.2922], ["Te", "12g", 0.0087, 0.48, 0.3785], ["Te", "12g", 0.1309, 0.3371, 0.2067], ["Te", "12g", 0.1592, 0.329, 0.4595]]}}, "notes_on_the_results": {"notes": ["With a gap as narrow as this crystal's, r²SCAN+rVV10 can put the wrong valley lowest, as it does in Ge.", "Its formula gives only the ratio of its atoms. Judged by their distances, some form Te6 groups.", "Through its 6 Te, each Na shares corners with 6 Na (Na–Te–Na 169 to 178°).", "The crystal lies 6 meV per atom above another structure of this formula, one from the Materials Project in space group P-3c1, which starts out like this one and relaxes to a lower minimum. That structure has a formation energy of −0.471 eV per atom and 32.1 Å³ per atom, and is listed with 48 atoms in its primitive cell. On its own mesh of k-points, that structure's gap is 1.0 eV in r²SCAN+rVV10.", "No moments survive from a start with parallel spins.", "The band gap is indirect, from M to a point near k = (0.17, 0, 0.12). At their nearest, the two edges' k-points lie 0.27 Å⁻¹ apart. The least direct gap lies at a point near k = (0.18, 0, 0.08). Here k is in the reciprocal axes of the conventional cell.", "The lower structure of this formula is probably the crystal itself, calculated on other k-points, so the energy above the hull may be only their error."], "on_the_method": {"known_error": "On compounds with a large volume per atom in our tests, it missed measured formation enthalpies by 0.06 eV per atom and volumes by 1.7% on average. Its competing phases and elements may have used any of our builds. Put on one zero, their energies agreed within 0.13 meV per atom in nine of ten, but about one magnetic run in fifty ended in another state."}}, "run_times": {"relaxation_and_ground_state": ["The learned potential PET-MAD, first guess at the structure, which DFT may not use (48 atoms): 14 s on 4 vCPUs (AMD EPYC).", "r²SCAN+rVV10 single point, 2 runs (48 atoms, 9 k-points): 11 s and 24 s (spin-polarised) on 16 vCPUs (Intel Xeon).", "r²SCAN+rVV10 relaxation, 2 runs (48 atoms, 36 k-points): 11 s (2 steps) and 34 s (9 steps) on 16 vCPUs (AMD EPYC).", "r²SCAN+rVV10 single point with band energies, 4 runs (48 atoms, 36 k-points): from 18 s (bands at 15 k-points) to 27 s (bands at 17 k-points) on 16 vCPUs, summing to 94 s.", "r²SCAN+rVV10+SOC single point with band energies (48 atoms, 9 k-points, bands at 8 k-points): 67 s on 16 vCPUs (AMD EPYC).", "Together these used 65 vCPU-minutes."]}}